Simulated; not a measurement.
{"formula": "CaSnO2S", "space_group": "P4mm", "property": "surface energy and band edges", "of": {"face": "(1 1 0)", "termination": "half a plane of O, with CaSnS at 1.36 Å beneath it as cut"}, "method": {"name": "r²SCAN on a slab, with HSE06 for the band edges that are marked so", "program": "dft", "known_error": "In our tests on ten faces, ionisation energies were on average 0.4 eV off in HSE06 and 0.8 in r²SCAN, and up to 1.1 and 1.7 too low (MgO), and seven faces' affinities 0.3 and 0.4 eV off on average, and up to 0.9 and 1.2; the surface energy is untested."}, "notes": ["The band edges are the crystal's own, and leave out the face's states in the gap.", "The cut leaves half of one plane on each side, and a face that ends in a whole plane can have very different values.", "The cut breaks 6.4 Ca–O (2.38 Å), 6.4 Ca–S (3.00 Å) and 6.4 Sn–O (2.06 Å) bonds per nm², for the two new faces together.", "The slab is bare and stoichiometric. A learned potential (PET-OMat) chose its cut and starting positions, from which r²SCAN relaxed it, with its middle held. A reconstruction may have been missed.", "The values leave out spin–orbit coupling.", "The remaining notes are on the crystal's structure and ground state.", "The gap in r²SCAN is typically 20 to 30% too narrow, by our tests."], "caution": "Some of these results are doubtful; see the notes after them.", "values": {"surface_energy_J_per_m2": 1.16, "ionisation_energy_eV": 7.21, "electron_affinity_eV": 6.01, "ionisation_energy_hse06_eV": 7.7, "electron_affinity_hse06_eV": 5.9, "gap_at_face_eV": 0.71, "filled_surface_states_above_valence_top_eV": 0.48, "tensile_surface_stress_averaged_over_directions_N_per_m": -0.3, "outer_atoms_move_out_from_slab_middle_A": {"O": -0.13}}, "structure": {"cell": {"a": 3.842, "c": 5.791}, "sites": [["Ca", "1a", 0, 0, 0], ["Sn", "1b", 0.5, 0.5, 0.3708], ["O", "2c", 0.5, 0, 0.2438], ["S", "1b", 0.5, 0.5, 0.7784]], "relaxed_in": "r²SCAN", "starting_structure": "a calculated one from the Open Quantum Materials Database", "slab": {"atoms": 80, "thickness_A": 21.7, "surface_cell": {"a": 5.43, "b": 11.58, "gamma": 90.0}}}, "ground_state": {"method": "r²SCAN", "program": "dft", "energy_above_hull_meV_per_atom": 22, "magnetic_order": "none"}, "notes_on_the_results": {"notes": ["Those differ slightly, which adds to the error of any difference between the runs, and can by itself fail a check."]}, "run_times": {"this_property": ["The learned potential PET-OMat, first guess at the structure, which DFT may not use (5 atoms): 11 s on 4 vCPUs (AMD EPYC).", "The learned potential PET-OMat, screening and relaxations of candidate slabs, 5 runs (at most 128 atoms): from 44 s (1 face) to 3.9 min (12 faces) on 16 vCPUs, summing to 7.8 min.", "r²SCAN single point, 17 runs: from 9 s (10 atoms, 1,200 k-points) to 2.0 min (45 atoms, 75 k-points, cell with vacuum) on 16 vCPUs, summing to 13 min.", "r²SCAN single point, 13 runs: from 8 s (10 atoms, 80 k-points) to 2.1 min (40 atoms, 16 k-points, cell with vacuum) on 4 vCPUs (Intel Xeon), summing to 8.3 min.", "r²SCAN relaxation in a fixed cell, 6 runs (cell with vacuum): from 14 s (20 atoms, 15 k-points, 6 steps) to 67 s (60 atoms, 12 k-points, 7 steps) on 16 vCPUs, summing to 3.4 min.", "r²SCAN single point with band energies, 3 runs (cell with vacuum): from 35 s (30 atoms, 40 k-points, bands at 33 k-points) to 3.4 min (80 atoms, 8 k-points, bands at 18 k-points) on 16 vCPUs, summing to 4.9 min.", "r²SCAN single point with band energies, 2 runs (5 atoms, bands at 1 k-point): 10 s (108 k-points) and 12 s (245 k-points) on 4 vCPUs (Intel Xeon).", "HSE06 single point with band energies (5 atoms, 245 k-points, bands at 3 k-points): 10 s on 16 vCPUs (AMD EPYC).", "HSE06 single point, 3 runs (cell with vacuum): from 54 s (20 atoms, 15 k-points) to 5.2 min (60 atoms, 6 k-points) on 16 vCPUs (Intel Xeon), summing to 8.7 min.", "r²SCAN single point (40 atoms, 16 k-points, cell with vacuum): 3.2 min on 4 vCPUs (Intel Xeon).", "r²SCAN single point (40 atoms, 100 k-points, cell with vacuum): 54 s on 16 vCPUs (AMD EPYC).", "Together these used 11 vCPU-hours.", "These runs were for 8 cuts of its faces together."]}}